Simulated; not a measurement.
{"material": "TiAl₃ on Ge(001)", "family": "metallic compounds on silicon and germanium", "design": {"semiconductor": "Ge", "face": "(001)", "contact": "TiAl3"}, "name": "TiAl₃ on Ge(001)", "semiconductor": "Ge", "semiconductor_face": "(001)", "contact": "TiAl3", "contact_structure": "D0₂₂", "contact_space_group": "I4/mmm", "spin": "none, so any magnetic order is left out", "terminating_element": null, "segregated_element": null, "method": "Periodic cells of alternating semiconductor and contact, each with two interfaces and its own orientation of the contact, which takes the strain. The learned potential PET-MAD chose each cell's endings and arrangement. Our DFT code then relaxed all but the semiconductor's middle in r²SCAN (PAW, 480 eV). A barrier joins r²SCAN's Fermi level to the bulk's HSE06 band edges through the electrostatic potential in that middle, with spin–orbit coupling in the valence edge. It and the interface energy are means of the cell's two interfaces. The interface energy is against the bulk semiconductor and the strained contact, whose strain energy is the learned potential's, at the chemical potentials given, which are in the middle of any range that is left free, and against the pure element for any added atoms. That with no reservoir has each cell at the potentials that favour it least, of those that the two crystals allow. A relaxation has settled once its forces are under 0.12 eV/Å and the next step promises under 0.03 eV, or once they are under 0.35 eV/Å and two steps have gained under 0.03 eV.", "check_against_measurements": {"summary": "This method failed its comparison with measurements on such contacts. Against published barriers of 12 compound contacts on Si and Ge, half of them sputtered nitrides and most with one reading, it was 0.30 eV off (root mean square). The difference between two contacts was 0.36 eV off, which is worse than the 0.26 eV of predicting none, and had the right sign in only 7 of 18 pairs that differ by 0.2 eV or more. Three of the nitrides, including the worst miss, had an amorphous layer at the interface, which the calculation lacks, but it fails without them too. SiGe and interface energies are unchecked. So these values are this method's, and aren't known to be a real contact's.", "properties": {}}, "known_limit": "In the comparison with measurements, six of the seven contacts on Ge whose electron barriers were calculated under 0.35 eV measure 0.49 to 0.60 eV. So a low calculated electron barrier on Ge, or a high one for holes, is probably not a real contact's.", "notes": ["every interface is clean and at 0 K; the search lets the outer 3 to 4 Å of each crystal mix, which for a reactive metal can take up most or all of the contact, as that may be only 11 Å thick", "the search is short and can miss the lowest arrangement, and the barriers have no image lowering or band bending", "the k-mesh is shifted to leave out the zone's centre, so states at a band's very edge aren't sampled; a negative barrier means that the Fermi level lies in the band, and its size is rough", "VASP supplied the band edges' small steps from the k-mesh to the true extrema, and the spin–orbit shift"], "caution": "Some of these results are doubtful; see the notes after them.", "electron_barrier_eV": 0.36, "hole_barrier_eV": 0.29, "hse06_band_gap_eV": 0.65, "interface_energy_J_per_m2": 0.96, "interface_energy_with_no_reservoir_J_per_m2": 1.19, "values_are": "means over the cells", "cells_without_a_result": 0, "barrier_standard_error_eV": 0.14, "barrier_standard_error_is": "from these cells' scatter", "chemical_potentials_against_the_elements_eV": {"Ge": 0.0, "Ti": -0.87, "Al": -0.29}, "cells": [{"contact_face": "(001)", "contact_strains_percent": [5.0, 5.0], "area_angstrom2": 64.4, "formula": "Al44Ge60Ti14", "electron_barrier_eV": 0.17, "hole_barrier_eV": 0.49, "interface_energy_J_per_m2": 0.7, "k_mesh": [4, 4, 1], "largest_force_eV_per_angstrom": 0.056, "relaxation_settled": true, "thickest_mixed_layer_angstrom": 0.0, "contact_atoms": 58, "contact_atoms_over_3.6_angstrom_from_the_semiconductors": 40, "structure_from_the_learned_potential": {"lattice_angstrom": [[8.027, 0.0, 0.0], [0.0, 8.027, 0.0], [1.984, 1.995, 36.216]], "species": ["Al", "Al", "Al", "Al", "Ti", "Ti", "Ti", "Ti", "Al", "Al", "Al", "Al", "Al", "Al", "Al", "Al", "Ti", "Ge", "Ge", "Ge", "Ge", "Ge", "Ge", "Ge", "Ge", "Ge", "Ge", "Ge", "Ge", "Ge", "Ge", "Ge", "Ge", "Ge", "Ge", "Ge", "Ge", "Ge", "Ge", "Ge", "Ge", "Ge", "Ge", "Ge", "Ge", "Ge", "Ge", "Ge", "Ge", "Ge", "Ge", "Ge", "Ge", "Ge", "Ge", "Ge", "Ge", "Ge", "Ge", "Ge", "Ge", "Ge", "Ge", "Ge", "Ge", "Ge", "Ge", "Ge", "Ge", "Ge", "Ge", "Ge", "Ge", "Ge", "Ge", "Ge", "Ge", "Ti", "Al", "Al", "Al", "Al", "Al", "Al", "Al", "Al", "Ti", "Ti", "Ti", "Ti", "Al", "Al", "Al", "Al", "Al", "Al", "Al", "Al", "Al", "Al", "Al", "Al", "Ti", "Ti", "Ti", "Ti", "Al", "Al", "Al", "Al", "Al", "Al", "Al", "Al", "Al", "Al", "Al", "Al"], "cartesian_positions_angstrom": [[6.022, 2.014, -14.043], [2.026, 2.014, -14.041], [6.022, 6.03, -14.042], [2.026, 6.03, -14.041], [4.024, 8.034, -13.886], [8.039, 8.033, -13.864], [4.024, 4.021, -13.856], [8.04, 4.018, -13.837], [5.988, 8.034, -12.05], [2.061, 8.034, -12.048], [5.987, 4.019, -12.043], [2.058, 4.02, -12.04], [8.035, 6.128, -11.905], [8.036, 1.91, -11.906], [4.022, 2.023, -11.841], [4.022, 6.014, -11.84], [8.031, 4.017, -10.224], [6.032, 6.04, -10.125], [6.033, 1.996, -10.125], [2.013, 2.0, -10.123], [2.013, 6.04, -10.122], [5.995, 4.02, -8.544], [2.047, 4.021, -8.543], [1.992, 8.034, -8.586], [6.047, 8.032, -8.586], [4.019, 8.03, -7.172], [8.031, 8.028, -7.133], [8.033, 4.014, -7.072], [4.021, 4.019, -7.082], [4.015, 6.057, -5.692], [4.015, 1.978, -5.694], [0.002, 6.049, -5.683], [0.002, 1.981, -5.683], [6.02, 2.007, -4.257], [6.02, 6.02, -4.257], [2.007, 2.007, -4.257], [2.007, 6.02, -4.257], [6.02, 4.013, -2.838], [6.02, 8.027, -2.838], [2.007, 4.013, -2.838], [2.007, 8.027, -2.838], [0.0, 0.0, -1.419], [0.0, 4.013, -1.419], [4.013, 0.0, -1.419], [4.013, 4.013, -1.419], [0.0, 2.007, 0.0], [0.0, 6.02, 0.0], [4.013, 2.007, 0.0], [4.013, 6.02, 0.0], [2.007, 6.02, 1.419], [2.007, 2.007, 1.419], [6.02, 6.02, 1.419], [6.02, 2.007, 1.419], [2.007, 8.027, 2.838], [2.007, 4.013, 2.838], [6.02, 8.027, 2.838], [6.02, 4.013, 2.838], [4.013, 4.013, 4.257], [4.013, 0.0, 4.257], [8.027, 4.013, 4.257], [8.027, 0.0, 4.257], [3.985, 6.02, 5.684], [3.973, 2.006, 5.693], [8.049, 6.02, 5.683], [8.056, 2.006, 5.692], [6.014, 2.001, 7.078], [6.017, 6.017, 7.075], [2.002, 6.013, 7.13], [2.0, 2.0, 7.171], [6.013, 3.975, 8.539], [2.001, 7.997, 8.583], [6.016, 0.03, 8.544], [1.998, 4.028, 8.584], [0.001, 4.005, 10.116], [3.99, 8.018, 10.12], [0.007, 8.014, 10.119], [3.99, 4.01, 10.118], [6.004, 6.016, 10.226], [4.013, 2.001, 11.837], [7.998, 2.0, 11.838], [0.089, 6.011, 11.901], [3.894, 6.013, 11.905], [6.006, 0.034, 12.044], [6.007, 3.967, 12.044], [1.992, 0.04, 12.051], [1.993, 3.957, 12.052], [6.009, 6.014, 13.836], [6.008, 2.001, 13.853], [1.995, 6.015, 13.86], [1.996, 2.001, 13.884], [8.015, 0.004, 14.042], [8.015, 4.001, 14.043], [4.0, 0.004, 14.044], [3.999, 4.002, 14.044], [8.004, 6.016, 16.026], [8.012, 2.003, 16.032], [4.01, 6.016, 16.026], [4.003, 2.003, 16.032], [6.007, 4.019, 16.031], [6.007, 8.012, 16.03], [1.994, 4.008, 16.039], [1.994, 8.023, 16.039], [4.002, 8.022, 18.108], [4.002, 4.012, 18.108], [8.016, 8.022, 18.109], [8.016, 4.012, 18.108], [6.007, 6.018, 18.118], [6.007, 2.005, 18.105], [1.994, 6.018, 18.104], [1.994, 2.005, 18.118], [6.008, 8.023, 20.181], [6.008, 4.014, 20.181], [1.995, 8.015, 20.19], [1.995, 4.021, 20.188], [3.99, 6.016, 20.185], [4.001, 2.003, 20.178], [8.024, 6.016, 20.185], [8.013, 2.003, 20.177]]}, "structure_relaxed_in_r2scan": {"lattice_angstrom": [[8.027, 0.0, 0.0], [0.0, 8.027, 0.0], [1.986, 1.999, 36.169]], "species": ["Al", "Al", "Al", "Al", "Ti", "Ti", "Ti", "Ti", "Al", "Al", "Al", "Al", "Al", "Al", "Al", "Al", "Ti", "Ge", "Ge", "Ge", "Ge", "Ge", "Ge", "Ge", "Ge", "Ge", "Ge", "Ge", "Ge", "Ge", "Ge", "Ge", "Ge", "Ge", "Ge", "Ge", "Ge", "Ge", "Ge", "Ge", "Ge", "Ge", "Ge", "Ge", "Ge", "Ge", "Ge", "Ge", "Ge", "Ge", "Ge", "Ge", "Ge", "Ge", "Ge", "Ge", "Ge", "Ge", "Ge", "Ge", "Ge", "Ge", "Ge", "Ge", "Ge", "Ge", "Ge", "Ge", "Ge", "Ge", "Ge", "Ge", "Ge", "Ge", "Ge", "Ge", "Ge", "Ti", "Al", "Al", "Al", "Al", "Al", "Al", "Al", "Al", "Ti", "Ti", "Ti", "Ti", "Al", "Al", "Al", "Al", "Al", "Al", "Al", "Al", "Al", "Al", "Al", "Al", "Ti", "Ti", "Ti", "Ti", "Al", "Al", "Al", "Al", "Al", "Al", "Al", "Al", "Al", "Al", "Al", "Al"], "cartesian_positions_angstrom": [[6.019, 2.004, -14.041], [2.025, 2.004, -14.041], [6.018, 6.033, -14.041], [2.025, 6.033, -14.041], [4.022, 8.032, -13.873], [8.034, 8.032, -13.853], [4.021, 4.018, -13.838], [8.035, 4.019, -13.812], [5.978, 8.032, -12.067], [2.065, 8.032, -12.067], [5.988, 4.018, -12.065], [2.054, 4.019, -12.064], [8.035, 6.13, -11.888], [8.035, 1.906, -11.888], [4.022, 2.018, -11.858], [4.022, 6.019, -11.859], [8.033, 4.017, -10.207], [6.026, 6.043, -10.134], [6.027, 1.991, -10.134], [2.016, 1.99, -10.134], [2.016, 6.043, -10.134], [5.992, 4.017, -8.528], [2.045, 4.016, -8.529], [1.991, 8.029, -8.583], [6.043, 8.03, -8.583], [4.016, 8.029, -7.168], [8.03, 8.028, -7.132], [8.031, 4.014, -7.066], [4.018, 4.015, -7.071], [4.014, 6.059, -5.691], [4.014, 1.97, -5.691], [0.001, 6.046, -5.688], [0.001, 1.983, -5.687], [6.02, 2.007, -4.257], [6.02, 6.02, -4.257], [2.007, 2.007, -4.257], [2.007, 6.02, -4.257], [6.02, 4.013, -2.838], [6.02, 8.027, -2.838], [2.007, 4.013, -2.838], [2.007, 8.027, -2.838], [0.0, 0.0, -1.419], [0.0, 4.013, -1.419], [4.013, 0.0, -1.419], [4.013, 4.013, -1.419], [0.0, 2.007, 0.0], [0.0, 6.02, 0.0], [4.013, 2.007, 0.0], [4.013, 6.02, 0.0], [2.007, 6.02, 1.419], [2.007, 2.007, 1.419], [6.02, 6.02, 1.419], [6.02, 2.007, 1.419], [2.007, 8.027, 2.838], [2.007, 4.013, 2.838], [6.02, 8.027, 2.838], [6.02, 4.013, 2.838], [4.013, 4.013, 4.257], [4.013, 0.0, 4.257], [8.027, 4.013, 4.257], [8.027, 0.0, 4.257], [3.986, 6.02, 5.689], [3.973, 2.006, 5.692], [8.048, 6.02, 5.689], [8.061, 2.006, 5.693], [6.016, 2.005, 7.075], [6.016, 6.019, 7.07], [2.003, 6.018, 7.136], [2.003, 2.005, 7.17], [6.014, 3.978, 8.536], [2.0, 8.006, 8.588], [6.014, 0.032, 8.536], [2.0, 4.03, 8.588], [0.012, 4.006, 10.142], [3.985, 8.026, 10.143], [0.012, 8.024, 10.143], [3.986, 4.01, 10.142], [6.01, 6.018, 10.215], [4.007, 2.004, 11.87], [8.012, 2.003, 11.87], [0.096, 6.016, 11.898], [3.896, 6.017, 11.899], [6.009, 0.036, 12.075], [6.009, 3.972, 12.075], [1.996, 0.047, 12.079], [1.996, 3.96, 12.079], [6.009, 6.018, 13.83], [6.009, 2.004, 13.852], [1.995, 6.017, 13.864], [1.995, 2.004, 13.884], [8.024, 0.008, 14.054], [8.023, 4.0, 14.055], [3.994, 0.008, 14.055], [3.994, 4.0, 14.054], [8.018, 6.017, 16.029], [8.014, 2.004, 16.02], [3.997, 6.017, 16.029], [4.002, 2.004, 16.02], [6.008, 4.023, 16.022], [6.008, 8.011, 16.022], [1.995, 4.012, 16.032], [1.995, 8.022, 16.032], [4.003, 8.02, 18.093], [4.003, 4.014, 18.093], [8.013, 8.02, 18.093], [8.012, 4.014, 18.094], [6.008, 6.018, 18.1], [6.008, 2.004, 18.087], [1.994, 6.018, 18.095], [1.994, 2.004, 18.096], [6.008, 8.021, 20.166], [6.008, 4.014, 20.166], [1.995, 8.025, 20.158], [1.995, 4.01, 20.158], [3.988, 6.017, 20.167], [3.999, 2.004, 20.152], [8.028, 6.018, 20.167], [8.017, 2.004, 20.152]]}}, {"contact_face": "(100)", "contact_strains_percent": [5.0, -6.3], "area_angstrom2": 64.4, "formula": "Al42Ge64Ti18", "electron_barrier_eV": 0.13, "hole_barrier_eV": 0.52, "interface_energy_J_per_m2": 0.85, "rough_electron_barriers_at_the_semiconductors_upper_and_lower_faces_from_the_field_in_its_middle_eV": [0.21, 0.05], "k_mesh": [4, 4, 1], "largest_force_eV_per_angstrom": 0.054, "relaxation_settled": true, "thickest_mixed_layer_angstrom": 0.2, "contact_atoms": 60, "contact_atoms_over_3.6_angstrom_from_the_semiconductors": 40, "structure_from_the_learned_potential": {"lattice_angstrom": [[8.027, 0.0, 0.0], [0.0, 8.027, 0.0], [-4.025, 1.99, 37.155]], "species": ["Al", "Al", "Al", "Al", "Al", "Al", "Ti", "Ti", "Al", "Al", "Al", "Al", "Ti", "Ti", "Al", "Al", "Ge", "Ge", "Ge", "Ge", "Ti", "Ti", "Ge", "Ge", "Ge", "Ge", "Ge", "Ge", "Ge", "Ge", "Ge", "Ge", "Ge", "Ge", "Ge", "Ge", "Ge", "Ge", "Ge", "Ge", "Ge", "Ge", "Ge", "Ge", "Ge", "Ge", "Ge", "Ge", "Ge", "Ge", "Ge", "Ge", "Ge", "Ge", "Ge", "Ge", "Ge", "Ge", "Ge", "Ge", "Ge", "Ge", "Ge", "Ge", "Ge", "Ge", "Ge", "Ge", "Ge", "Ge", "Ge", "Ge", "Ge", "Ge", "Ge", "Ge", "Ge", "Ge", "Ti", "Ge", "Ge", "Ge", "Ge", "Ti", "Al", "Al", "Al", "Ti", "Ti", "Al", "Al", "Al", "Ti", "Ti", "Al", "Al", "Al", "Al", "Al", "Al", "Al", "Al", "Al", "Al", "Ti", "Ti", "Al", "Al", "Al", "Al", "Al", "Al", "Ti", "Ti", "Al", "Al", "Al", "Al", "Al", "Al", "Ti", "Ti", "Al", "Al"], "cartesian_positions_angstrom": [[2.01, 4.03, -15.485], [6.024, 4.03, -15.485], [8.029, 2.015, -15.476], [4.017, 2.015, -15.476], [8.029, 6.04, -15.477], [4.017, 6.04, -15.476], [6.026, 8.039, -15.42], [2.013, 8.039, -15.421], [2.012, 2.034, -13.612], [6.025, 2.034, -13.611], [2.01, 6.021, -13.603], [6.024, 6.021, -13.602], [8.032, 4.026, -13.55], [4.019, 4.026, -13.55], [8.032, 8.039, -13.343], [4.019, 8.039, -13.342], [8.029, 6.012, -11.667], [4.016, 6.01, -11.666], [8.033, 2.044, -11.67], [4.019, 2.046, -11.669], [6.03, 4.025, -11.519], [2.006, 4.025, -11.519], [6.025, 6.068, -9.995], [2.013, 6.068, -9.995], [6.029, 1.97, -10.0], [2.018, 1.97, -10.0], [6.024, 8.032, -8.554], [2.011, 8.032, -8.554], [6.03, 4.017, -8.523], [2.016, 4.017, -8.523], [8.03, 0.004, -7.117], [8.035, 4.017, -7.116], [4.022, 4.016, -7.118], [4.017, 0.004, -7.117], [4.014, 6.016, -5.684], [4.014, 2.016, -5.684], [0.001, 6.016, -5.684], [0.001, 2.016, -5.684], [6.02, 2.007, -4.257], [6.02, 6.02, -4.257], [2.007, 2.007, -4.257], [2.007, 6.02, -4.257], [6.02, 4.013, -2.838], [6.02, 8.027, -2.838], [2.007, 4.013, -2.838], [2.007, 8.027, -2.838], [0.0, 0.0, -1.419], [0.0, 4.013, -1.419], [4.013, 0.0, -1.419], [4.013, 4.013, -1.419], [0.0, 2.007, 0.0], [0.0, 6.02, 0.0], [4.013, 2.007, 0.0], [4.013, 6.02, 0.0], [2.007, 6.02, 1.419], [2.007, 2.007, 1.419], [6.02, 6.02, 1.419], [6.02, 2.007, 1.419], [2.007, 8.027, 2.838], [2.007, 4.013, 2.838], [6.02, 8.027, 2.838], [6.02, 4.013, 2.838], [4.013, 4.013, 4.257], [4.013, 0.0, 4.257], [8.027, 4.013, 4.257], [8.027, 0.0, 4.257], [3.942, 6.02, 5.696], [3.936, 2.006, 5.686], [8.089, 6.02, 5.696], [8.095, 2.006, 5.684], [6.016, 2.004, 6.996], [6.015, 6.017, 7.016], [2.001, 1.999, 7.21], [2.002, 6.013, 7.222], [6.014, 3.992, 8.471], [6.02, 0.012, 8.471], [2.0, 3.996, 8.647], [2.0, 8.027, 8.65], [6.007, 6.011, 10.143], [0.007, 4.061, 10.204], [3.988, 7.966, 10.208], [0.007, 7.96, 10.207], [3.985, 4.063, 10.209], [6.006, 1.999, 10.237], [0.064, 2.001, 11.982], [3.926, 2.001, 11.986], [1.996, 7.99, 12.119], [3.982, 6.014, 12.094], [0.01, 6.012, 12.093], [1.995, 4.037, 12.121], [6.007, 8.002, 12.157], [6.008, 4.029, 12.159], [6.012, 2.001, 13.947], [1.996, 2.0, 13.987], [1.996, 6.014, 14.003], [8.008, -0.006, 14.018], [4.006, -0.005, 14.02], [8.008, 4.01, 14.02], [4.007, 4.01, 14.021], [6.008, 6.017, 14.042], [6.008, 3.996, 15.925], [1.995, 4.005, 15.925], [6.008, 8.036, 15.926], [1.995, 8.026, 15.926], [4.001, 6.014, 15.939], [8.021, 6.014, 15.938], [4.008, 2.003, 15.913], [8.01, 2.003, 15.913], [4.003, 8.023, 17.845], [8.015, 8.023, 17.845], [4.003, 4.01, 17.847], [8.015, 4.01, 17.847], [1.999, 2.002, 17.843], [6.012, 2.002, 17.857], [1.997, 6.017, 17.847], [6.01, 6.017, 17.847], [1.997, 4.004, 19.764], [6.01, 4.006, 19.766], [1.997, 8.03, 19.765], [6.01, 8.028, 19.767], [8.02, 6.015, 19.748], [4.006, 6.015, 19.748], [8.019, 2.004, 19.792], [4.003, 2.004, 19.792]]}, "structure_relaxed_in_r2scan": {"lattice_angstrom": [[8.027, 0.0, 0.0], [0.0, 8.027, 0.0], [-4.029, 1.999, 37.107]], "species": ["Al", "Al", "Al", "Al", "Al", "Al", "Ti", "Ti", "Al", "Al", "Al", "Al", "Ti", "Ti", "Al", "Al", "Ge", "Ge", "Ge", "Ge", "Ti", "Ti", "Ge", "Ge", "Ge", "Ge", "Ge", "Ge", "Ge", "Ge", "Ge", "Ge", "Ge", "Ge", "Ge", "Ge", "Ge", "Ge", "Ge", "Ge", "Ge", "Ge", "Ge", "Ge", "Ge", "Ge", "Ge", "Ge", "Ge", "Ge", "Ge", "Ge", "Ge", "Ge", "Ge", "Ge", "Ge", "Ge", "Ge", "Ge", "Ge", "Ge", "Ge", "Ge", "Ge", "Ge", "Ge", "Ge", "Ge", "Ge", "Ge", "Ge", "Ge", "Ge", "Ge", "Ge", "Ge", "Ge", "Ti", "Ge", "Ge", "Ge", "Ge", "Ti", "Al", "Al", "Al", "Ti", "Ti", "Al", "Al", "Al", "Ti", "Ti", "Al", "Al", "Al", "Al", "Al", "Al", "Al", "Al", "Al", "Al", "Ti", "Ti", "Al", "Al", "Al", "Al", "Al", "Al", "Ti", "Ti", "Al", "Al", "Al", "Al", "Al", "Al", "Ti", "Ti", "Al", "Al"], "cartesian_positions_angstrom": [[2.012, 4.019, -15.473], [6.025, 4.019, -15.472], [8.031, 2.009, -15.441], [4.019, 2.009, -15.441], [8.03, 6.028, -15.441], [4.018, 6.028, -15.441], [6.024, 8.031, -15.378], [2.011, 8.031, -15.377], [2.011, 2.01, -13.589], [6.024, 2.009, -13.592], [2.012, 6.027, -13.588], [6.025, 6.028, -13.591], [8.03, 4.018, -13.498], [4.02, 4.018, -13.499], [8.032, 8.032, -13.335], [4.017, 8.032, -13.334], [8.03, 5.99, -11.695], [4.018, 5.989, -11.694], [8.03, 2.046, -11.695], [4.018, 2.046, -11.694], [6.024, 4.018, -11.456], [2.009, 4.018, -11.456], [6.023, 6.091, -9.99], [2.011, 6.093, -9.993], [6.023, 1.941, -9.992], [2.01, 1.94, -9.994], [6.021, 8.029, -8.525], [2.008, 8.029, -8.526], [6.021, 4.015, -8.56], [2.008, 4.016, -8.563], [8.028, 0.002, -7.097], [8.028, 4.015, -7.145], [4.013, 4.015, -7.145], [4.014, 0.002, -7.097], [4.013, 6.002, -5.69], [4.013, 2.027, -5.689], [0.001, 6.002, -5.69], [0.001, 2.026, -5.689], [6.02, 2.007, -4.257], [6.02, 6.02, -4.257], [2.007, 2.007, -4.257], [2.007, 6.02, -4.257], [6.02, 4.013, -2.838], [6.02, 8.027, -2.838], [2.007, 4.013, -2.838], [2.007, 8.027, -2.838], [0.0, 0.0, -1.419], [0.0, 4.013, -1.419], [4.013, 0.0, -1.419], [4.013, 4.013, -1.419], [0.0, 2.007, 0.0], [0.0, 6.02, 0.0], [4.013, 2.007, 0.0], [4.013, 6.02, 0.0], [2.007, 6.02, 1.419], [2.007, 2.007, 1.419], [6.02, 6.02, 1.419], [6.02, 2.007, 1.419], [2.007, 8.027, 2.838], [2.007, 4.013, 2.838], [6.02, 8.027, 2.838], [6.02, 4.013, 2.838], [4.013, 4.013, 4.257], [4.013, 0.0, 4.257], [8.027, 4.013, 4.257], [8.027, 0.0, 4.257], [3.952, 6.02, 5.703], [3.935, 2.007, 5.67], [8.082, 6.02, 5.704], [8.101, 2.007, 5.67], [6.017, 2.006, 6.976], [6.016, 6.019, 7.069], [2.004, 2.005, 7.186], [2.003, 6.019, 7.218], [6.012, 3.951, 8.473], [6.014, 0.06, 8.471], [1.999, 3.993, 8.635], [2.0, 8.044, 8.635], [6.012, 6.02, 10.082], [0.026, 4.094, 10.24], [3.97, 7.942, 10.241], [0.027, 7.942, 10.24], [3.97, 4.094, 10.24], [6.011, 2.003, 10.216], [0.063, 2.004, 11.982], [3.931, 2.005, 11.982], [1.997, 8.012, 12.159], [4.023, 6.018, 12.09], [-0.03, 6.018, 12.09], [1.997, 4.024, 12.159], [6.01, 8.003, 12.19], [6.01, 4.033, 12.19], [6.01, 2.004, 13.95], [1.996, 2.004, 13.973], [1.996, 6.018, 13.993], [8.014, -0.005, 14.031], [4.005, -0.005, 14.031], [8.014, 4.014, 14.031], [4.005, 4.014, 14.031], [6.009, 6.018, 14.078], [6.009, 3.996, 15.94], [1.996, 4.004, 15.928], [6.009, 8.039, 15.94], [1.996, 8.031, 15.928], [3.989, 6.017, 15.942], [8.03, 6.017, 15.942], [4.002, 2.004, 15.921], [8.017, 2.004, 15.921], [4.0, 8.026, 17.846], [8.018, 8.026, 17.846], [4.0, 4.009, 17.846], [8.018, 4.009, 17.846], [1.996, 2.004, 17.849], [6.009, 2.004, 17.841], [1.996, 6.017, 17.846], [6.009, 6.018, 17.84], [1.996, 4.004, 19.757], [6.009, 4.005, 19.754], [1.996, 8.031, 19.757], [6.009, 8.03, 19.754], [8.014, 6.017, 19.74], [4.004, 6.017, 19.74], [8.015, 2.004, 19.787], [4.003, 2.004, 19.787]]}}, {"contact_face": "(110)", "contact_strains_percent": [5.0, -0.6], "area_angstrom2": 96.6, "formula": "Al66Ge91Ti25", "electron_barrier_eV": 0.41, "hole_barrier_eV": 0.24, "interface_energy_J_per_m2": 1.23, "k_mesh": [6, 2, 1], "largest_force_eV_per_angstrom": 0.053, "relaxation_settled": true, "thickest_mixed_layer_angstrom": 1.6, "contact_atoms": 91, "contact_atoms_over_3.6_angstrom_from_the_semiconductors": 59, "structure_from_the_learned_potential": {"lattice_angstrom": [[4.013, 4.013, 0.0], [-12.04, 12.04, 0.0], [-3.486, -0.581, 36.828]], "species": ["Al", "Al", "Al", "Al", "Ti", "Ti", "Ti", "Ti", "Al", "Al", "Al", "Al", "Al", "Al", "Al", "Al", "Ti", "Al", "Ti", "Al", "Al", "Ti", "Ti", "Al", "Ge", "Ge", "Ge", "Ge", "Al", "Ge", "Ge", "Ge", "Ge", "Ge", "Ge", "Ge", "Ge", "Ge", "Ge", "Ge", "Ge", "Ge", "Ge", "Ge", "Ge", "Ge", "Ge", "Ge", "Ge", "Ge", "Ge", "Ge", "Ge", "Ge", "Ge", "Ge", "Ge", "Ge", "Ge", "Ge", "Ge", "Ge", "Ge", "Ge", "Ge", "Ge", "Ge", "Ge", "Ge", "Ge", "Ge", "Ge", "Ge", "Ge", "Ge", "Ge", "Ge", "Ge", "Ge", "Ge", "Ge", "Ge", "Ge", "Ge", "Ge", "Ge", "Ge", "Ge", "Ge", "Ge", "Ge", "Ge", "Ge", "Ge", "Ge", "Ge", "Ge", "Ge", "Ge", "Ge", "Ge", "Ge", "Ge", "Ge", "Ge", "Ge", "Ge", "Ge", "Ge", "Ge", "Ge", "Ge", "Ti", "Al", "Ge", "Ge", "Al", "Ge", "Al", "Ti", "Al", "Al", "Ti", "Ti", "Ti", "Ge", "Al", "Al", "Al", "Al", "Al", "Al", "Al", "Al", "Ti", "Ti", "Ti", "Al", "Ti", "Al", "Al", "Al", "Al", "Al", "Al", "Al", "Al", "Al", "Al", "Al", "Al", "Al", "Al", "Al", "Ti", "Ti", "Ti", "Ti", "Al", "Al", "Al", "Al", "Al", "Al", "Al", "Al", "Al", "Al", "Al", "Al", "Ti", "Ti", "Ti", "Ti", "Al", "Al", "Al", "Al", "Al", "Al", "Al", "Al"], "cartesian_positions_angstrom": [[-7.434, 9.505, -14.371], [-8.415, 14.483, -14.292], [-2.378, 8.487, -14.296], [-1.394, 3.453, -14.292], [-4.379, 6.481, -14.316], [0.597, 5.468, -14.297], [-5.412, 11.506, -14.289], [-10.442, 12.495, -14.253], [-4.921, 8.986, -13.1], [-2.879, 11.003, -13.092], [1.119, 2.974, -13.022], [3.102, 4.961, -13.035], [0.12, 7.978, -13.006], [-5.935, 14.003, -12.976], [-1.885, 5.973, -12.957], [-7.934, 12.002, -12.892], [-7.442, 9.4, -11.705], [-4.365, 6.423, -11.573], [-8.417, 14.584, -11.563], [-5.446, 11.487, -11.574], [0.616, 5.477, -11.545], [-2.377, 8.524, -11.47], [-1.384, 3.461, -11.477], [-10.344, 12.486, -11.447], [-4.782, 8.943, -10.565], [-2.872, 10.984, -10.494], [1.127, 2.9, -10.422], [-0.853, 1.069, -10.45], [0.114, 7.96, -10.4], [-5.988, 13.927, -10.29], [-1.87, 5.988, -10.258], [-6.681, 10.204, -9.436], [-9.922, 12.056, -8.822], [-2.069, 8.104, -8.786], [-1.825, 3.878, -8.767], [2.077, 4.074, -8.443], [-6.039, 12.275, -8.393], [-6.087, 8.009, -8.346], [0.04, 8.016, -7.334], [-11.878, 11.969, -7.197], [-8.103, 12.113, -7.106], [0.02, 4.079, -7.091], [-3.956, 7.956, -7.109], [-4.083, 12.049, -6.949], [-8.03, 10.1, -5.652], [-8.028, 14.071, -5.657], [-3.997, 5.943, -5.725], [-4.021, 9.969, -5.662], [0.02, 1.983, -5.739], [-0.006, 6.095, -5.711], [-2.007, 10.033, -4.257], [-6.02, 10.033, -4.257], [2.007, 6.02, -4.257], [-2.007, 6.02, -4.257], [-6.02, 14.047, -4.257], [2.007, 2.007, -4.257], [-6.02, 8.027, -2.838], [-6.02, 12.04, -2.838], [-2.007, 4.013, -2.838], [-2.007, 8.027, -2.838], [-10.033, 12.04, -2.838], [2.007, 4.013, -2.838], [0.0, 8.027, -1.419], [-4.013, 8.027, -1.419], [4.013, 4.013, -1.419], [0.0, 4.013, -1.419], [-4.013, 12.04, -1.419], [-8.027, 12.04, -1.419], [-4.013, 6.02, 0.0], [-4.013, 10.033, 0.0], [0.0, 2.007, 0.0], [0.0, 6.02, 0.0], [-8.027, 10.033, 0.0], [-8.027, 14.047, 0.0], [2.007, 6.02, 1.419], [-2.007, 6.02, 1.419], [-6.02, 14.047, 1.419], [2.007, 2.007, 1.419], [-2.007, 10.033, 1.419], [-6.02, 10.033, 1.419], [-2.007, 4.013, 2.838], [-2.007, 8.027, 2.838], [-10.033, 12.04, 2.838], [2.007, 4.013, 2.838], [-6.02, 8.027, 2.838], [-6.02, 12.04, 2.838], [4.013, 4.013, 4.257], [0.0, 4.013, 4.257], [-4.013, 12.04, 4.257], [-8.027, 12.04, 4.257], [0.0, 8.027, 4.257], [-4.013, 8.027, 4.257], [-0.022, 2.019, 5.701], [0.061, 6.02, 5.661], [-7.94, 10.022, 5.726], [-8.076, 14.042, 5.67], [-4.088, 6.025, 5.707], [-4.011, 10.031, 5.667], [-1.984, 6.135, 6.976], [-6.031, 13.979, 7.016], [1.966, 2.116, 7.145], [-6.12, 6.102, 7.189], [2.017, 5.898, 7.186], [-5.895, 9.9, 7.224], [-1.904, 4.117, 8.332], [-10.191, 12.017, 8.399], [-5.852, 12.007, 8.491], [-2.19, 8.045, 8.498], [2.218, 3.944, 8.862], [-5.961, 7.963, 8.89], [-7.972, 11.485, 9.552], [-4.081, 4.41, 9.586], [1.641, 6.271, 10.039], [-3.732, 7.067, 10.233], [-8.241, 8.744, 10.238], [-0.421, 4.409, 10.443], [-9.473, 13.435, 10.52], [-7.396, 15.312, 10.546], [-0.878, 6.789, 11.563], [2.15, 3.886, 11.545], [-6.9, 12.865, 11.629], [0.011, 1.956, 11.585], [-6.084, 7.826, 11.598], [-2.935, 4.869, 11.776], [-8.914, 10.828, 11.826], [-4.077, 9.728, 11.723], [1.603, 6.372, 12.933], [-3.48, 7.327, 13.01], [-1.426, 9.406, 13.008], [-6.422, 10.342, 13.04], [-4.372, 12.386, 13.088], [-9.393, 13.424, 13.107], [-0.401, 4.378, 13.113], [-11.383, 11.449, 13.139], [-6.833, 12.886, 14.335], [-0.937, 6.919, 14.314], [0.143, 1.899, 14.388], [2.139, 3.912, 14.362], [-5.859, 7.939, 14.446], [-3.821, 9.929, 14.422], [-2.9, 4.859, 14.429], [-8.878, 10.904, 14.474], [-8.371, 8.404, 15.777], [-9.386, 13.436, 15.766], [-2.392, 2.377, 15.702], [-3.384, 7.402, 15.741], [-6.365, 10.413, 15.746], [-11.405, 11.419, 15.789], [-0.378, 4.398, 15.765], [-5.397, 5.401, 15.74], [-5.874, 7.893, 17.128], [-6.873, 12.915, 17.075], [0.134, 1.888, 17.101], [-0.877, 6.897, 17.065], [-8.891, 10.922, 17.14], [2.14, 3.899, 17.093], [-2.883, 4.887, 17.108], [-3.876, 9.903, 17.106], [-6.384, 10.412, 18.439], [-11.412, 11.422, 18.475], [-0.372, 4.396, 18.448], [-5.386, 5.388, 18.447], [-8.392, 8.403, 18.446], [-9.402, 13.432, 18.459], [-2.383, 2.383, 18.432], [-3.376, 7.397, 18.448], [-3.864, 9.897, 19.799], [-8.9, 10.923, 19.826], [2.141, 3.885, 19.826], [-2.873, 4.888, 19.809], [-6.89, 12.929, 19.78], [0.126, 1.885, 19.814], [-0.867, 6.899, 19.802], [-5.879, 7.899, 19.82], [-8.385, 8.412, 21.104], [-9.413, 13.431, 21.152], [-2.382, 2.378, 21.134], [-3.37, 7.397, 21.145], [-6.384, 10.414, 21.102], [-11.418, 11.426, 21.203], [-0.369, 4.39, 21.137], [-5.379, 5.39, 21.153]]}, "structure_relaxed_in_r2scan": {"lattice_angstrom": [[4.013, 4.013, 0.0], [-12.04, 12.04, 0.0], [-3.437, -0.544, 36.774]], "species": ["Al", "Al", "Al", "Al", "Ti", "Ti", "Ti", "Ti", "Al", "Al", "Al", "Al", "Al", "Al", "Al", "Al", "Ti", "Al", "Ti", "Al", "Al", "Ti", "Ti", "Al", "Ge", "Ge", "Ge", "Ge", "Al", "Ge", "Ge", "Ge", "Ge", "Ge", "Ge", "Ge", "Ge", "Ge", "Ge", "Ge", "Ge", "Ge", "Ge", "Ge", "Ge", "Ge", "Ge", "Ge", "Ge", "Ge", "Ge", "Ge", "Ge", "Ge", "Ge", "Ge", "Ge", "Ge", "Ge", "Ge", "Ge", "Ge", "Ge", "Ge", "Ge", "Ge", "Ge", "Ge", "Ge", "Ge", "Ge", "Ge", "Ge", "Ge", "Ge", "Ge", "Ge", "Ge", "Ge", "Ge", "Ge", "Ge", "Ge", "Ge", "Ge", "Ge", "Ge", "Ge", "Ge", "Ge", "Ge", "Ge", "Ge", "Ge", "Ge", "Ge", "Ge", "Ge", "Ge", "Ge", "Ge", "Ge", "Ge", "Ge", "Ge", "Ge", "Ge", "Ge", "Ge", "Ge", "Ge", "Ge", "Ti", "Al", "Ge", "Ge", "Al", "Ge", "Al", "Ti", "Al", "Al", "Ti", "Ti", "Ti", "Ge", "Al", "Al", "Al", "Al", "Al", "Al", "Al", "Al", "Ti", "Ti", "Ti", "Al", "Ti", "Al", "Al", "Al", "Al", "Al", "Al", "Al", "Al", "Al", "Al", "Al", "Al", "Al", "Al", "Al", "Ti", "Ti", "Ti", "Ti", "Al", "Al", "Al", "Al", "Al", "Al", "Al", "Al", "Al", "Al", "Al", "Al", "Ti", "Ti", "Ti", "Ti", "Al", "Al", "Al", "Al", "Al", "Al", "Al", "Al"], "cartesian_positions_angstrom": [[-7.506, 9.482, -14.318], [-8.469, 14.45, -14.242], [-2.432, 8.456, -14.289], [-1.439, 3.439, -14.283], [-4.437, 6.451, -14.313], [0.56, 5.449, -14.306], [-5.464, 11.463, -14.249], [-10.497, 12.454, -14.201], [-4.962, 8.943, -13.1], [-2.909, 10.94, -13.084], [1.056, 2.963, -13.037], [3.031, 4.961, -13.032], [0.085, 7.96, -13.044], [-5.982, 13.956, -12.933], [-1.925, 5.955, -12.996], [-7.99, 11.953, -12.855], [-7.502, 9.336, -11.663], [-4.416, 6.353, -11.584], [-8.482, 14.538, -11.532], [-5.534, 11.444, -11.53], [0.593, 5.47, -11.565], [-2.446, 8.453, -11.461], [-1.43, 3.484, -11.479], [-10.448, 12.497, -11.397], [-4.874, 8.834, -10.533], [-2.959, 10.922, -10.463], [1.067, 2.95, -10.426], [-0.902, 1.049, -10.417], [0.08, 7.91, -10.409], [-6.005, 13.949, -10.265], [-1.896, 5.986, -10.305], [-6.791, 10.227, -9.455], [-9.873, 12.11, -8.807], [-2.065, 8.094, -8.746], [-1.854, 3.923, -8.744], [2.069, 4.008, -8.423], [-6.04, 12.272, -8.41], [-6.026, 7.997, -8.361], [0.034, 8.025, -7.292], [-11.862, 11.971, -7.19], [-8.08, 12.13, -7.07], [0.01, 4.082, -7.073], [-3.939, 7.962, -7.059], [-4.058, 12.082, -6.989], [-8.024, 10.105, -5.648], [-8.021, 14.093, -5.637], [-3.997, 5.946, -5.695], [-4.015, 10.004, -5.664], [0.016, 1.98, -5.734], [-0.008, 6.09, -5.696], [-2.007, 10.033, -4.257], [-6.02, 10.033, -4.257], [2.007, 6.02, -4.257], [-2.007, 6.02, -4.257], [-6.02, 14.047, -4.257], [2.007, 2.007, -4.257], [-6.02, 8.027, -2.838], [-6.02, 12.04, -2.838], [-2.007, 4.013, -2.838], [-2.007, 8.027, -2.838], [-10.033, 12.04, -2.838], [2.007, 4.013, -2.838], [0.0, 8.027, -1.419], [-4.013, 8.027, -1.419], [4.013, 4.013, -1.419], [0.0, 4.013, -1.419], [-4.013, 12.04, -1.419], [-8.027, 12.04, -1.419], [-4.013, 6.02, 0.0], [-4.013, 10.033, 0.0], [0.0, 2.007, 0.0], [0.0, 6.02, 0.0], [-8.027, 10.033, 0.0], [-8.027, 14.047, 0.0], [2.007, 6.02, 1.419], [-2.007, 6.02, 1.419], [-6.02, 14.047, 1.419], [2.007, 2.007, 1.419], [-2.007, 10.033, 1.419], [-6.02, 10.033, 1.419], [-2.007, 4.013, 2.838], [-2.007, 8.027, 2.838], [-10.033, 12.04, 2.838], [2.007, 4.013, 2.838], [-6.02, 8.027, 2.838], [-6.02, 12.04, 2.838], [4.013, 4.013, 4.257], [0.0, 4.013, 4.257], [-4.013, 12.04, 4.257], [-8.027, 12.04, 4.257], [0.0, 8.027, 4.257], [-4.013, 8.027, 4.257], [-0.025, 2.018, 5.691], [0.052, 6.015, 5.652], [-7.935, 10.023, 5.719], [-8.074, 14.049, 5.672], [-4.082, 6.021, 5.698], [-4.002, 10.027, 5.649], [-1.987, 6.116, 6.974], [-6.016, 13.987, 7.007], [1.954, 2.092, 7.135], [-6.114, 6.084, 7.17], [2.013, 5.892, 7.164], [-5.884, 9.9, 7.207], [-1.961, 4.097, 8.329], [-10.116, 11.995, 8.427], [-5.818, 12.018, 8.474], [-2.215, 8.029, 8.48], [2.11, 3.938, 8.844], [-5.942, 7.954, 8.86], [-7.901, 11.453, 9.579], [-4.109, 4.434, 9.583], [1.616, 6.254, 10.065], [-3.742, 7.043, 10.208], [-8.212, 8.751, 10.219], [-0.444, 4.373, 10.414], [-9.499, 13.395, 10.538], [-7.379, 15.296, 10.544], [-0.869, 6.76, 11.553], [2.147, 3.87, 11.518], [-6.908, 12.88, 11.636], [0.005, 1.936, 11.57], [-6.099, 7.743, 11.623], [-2.945, 4.84, 11.761], [-8.935, 10.84, 11.811], [-4.116, 9.633, 11.675], [1.606, 6.367, 12.946], [-3.462, 7.3, 12.996], [-1.414, 9.375, 12.987], [-6.429, 10.375, 13.026], [-4.371, 12.455, 13.092], [-9.39, 13.43, 13.134], [-0.4, 4.366, 13.101], [-11.384, 11.464, 13.149], [-6.855, 12.912, 14.336], [-0.908, 6.922, 14.295], [0.146, 1.904, 14.371], [2.132, 3.925, 14.355], [-5.841, 7.97, 14.382], [-3.801, 9.986, 14.345], [-2.892, 4.877, 14.412], [-8.883, 10.917, 14.467], [-8.378, 8.424, 15.762], [-9.392, 13.447, 15.771], [-2.378, 2.381, 15.695], [-3.376, 7.411, 15.707], [-6.36, 10.436, 15.716], [-11.416, 11.434, 15.79], [-0.367, 4.397, 15.755], [-5.382, 5.413, 15.71], [-5.87, 7.912, 17.071], [-6.884, 12.927, 17.072], [0.126, 1.904, 17.09], [-0.879, 6.91, 17.038], [-8.899, 10.935, 17.12], [2.14, 3.905, 17.086], [-2.878, 4.893, 17.076], [-3.873, 9.919, 17.046], [-6.386, 10.414, 18.416], [-11.414, 11.433, 18.472], [-0.364, 4.402, 18.43], [-5.384, 5.401, 18.409], [-8.389, 8.414, 18.422], [-9.404, 13.44, 18.457], [-2.377, 2.389, 18.411], [-3.379, 7.406, 18.405], [-3.869, 9.907, 19.749], [-8.911, 10.928, 19.802], [2.14, 3.898, 19.806], [-2.876, 4.902, 19.762], [-6.896, 12.925, 19.775], [0.131, 1.897, 19.806], [-0.871, 6.911, 19.758], [-5.883, 7.906, 19.762], [-8.386, 8.415, 21.075], [-9.415, 13.436, 21.149], [-2.377, 2.388, 21.097], [-3.374, 7.407, 21.093], [-6.382, 10.41, 21.072], [-11.42, 11.432, 21.192], [-0.373, 4.401, 21.104], [-5.379, 5.404, 21.098]]}}, {"contact_face": "(001)", "contact_strains_percent": [5.0, 5.0], "area_angstrom2": 80.5, "formula": "Al55Ge85Ti16", "electron_barrier_eV": 0.73, "hole_barrier_eV": -0.08, "interface_energy_J_per_m2": 1.05, "k_mesh": [4, 4, 1], "largest_force_eV_per_angstrom": 0.052, "relaxation_settled": true, "thickest_mixed_layer_angstrom": 0.1, "contact_atoms": 71, "contact_atoms_over_3.6_angstrom_from_the_semiconductors": 51, "structure_from_the_learned_potential": {"lattice_angstrom": [[4.013, 8.027, 0.0], [-8.027, 4.013, 0.0], [1.931, -1.296, 39.552]], "species": ["Al", "Al", "Al", "Ti", "Al", "Al", "Ti", "Ti", "Ti", "Ti", "Al", "Al", "Al", "Al", "Al", "Al", "Al", "Al", "Al", "Al", "Ge", "Ti", "Ge", "Ge", "Ge", "Ge", "Ge", "Ge", "Ge", "Ge", "Ge", "Ge", "Ge", "Ge", "Ge", "Ge", "Ge", "Ge", "Ge", "Ge", "Ge", "Ge", "Ge", "Ge", "Ge", "Ge", "Ge", "Ge", "Ge", "Ge", "Ge", "Ge", "Ge", "Ge", "Ge", "Ge", "Ge", "Ge", "Ge", "Ge", "Ge", "Ge", "Ge", "Ge", "Ge", "Ge", "Ge", "Ge", "Ge", "Ge", "Ge", "Ge", "Ge", "Ge", "Ge", "Ge", "Ge", "Ge", "Ge", "Ge", "Ge", "Ge", "Ge", "Ge", "Ge", "Ge", "Ge", "Ge", "Ge", "Ge", "Ge", "Ge", "Ge", "Ge", "Ge", "Ge", "Ge", "Ge", "Ge", "Ge", "Ge", "Ge", "Ge", "Ge", "Ge", "Ge", "Al", "Al", "Al", "Al", "Al", "Al", "Al", "Al", "Al", "Al", "Ti", "Ti", "Ti", "Al", "Al", "Al", "Ti", "Al", "Al", "Ti", "Al", "Al", "Al", "Al", "Al", "Al", "Al", "Al", "Al", "Al", "Ti", "Ti", "Ti", "Ti", "Ti", "Al", "Al", "Al", "Al", "Al", "Al", "Al", "Al", "Al", "Al", "Al", "Al", "Al", "Al", "Al"], "cartesian_positions_angstrom": [[-1.06, 9.093, -15.692], [-7.489, 4.27, -15.656], [1.285, 5.881, -15.647], [-3.901, 9.468, -15.561], [-4.296, 6.674, -15.631], [-1.856, 3.5, -15.612], [-4.66, 3.863, -15.553], [1.732, 8.703, -15.532], [-1.513, 6.292, -15.52], [0.956, 3.1, -15.512], [-2.202, 10.688, -13.676], [-0.62, 1.886, -13.648], [2.865, 7.097, -13.665], [-2.643, 7.902, -13.645], [0.113, 7.528, -13.606], [-3.459, 2.301, -13.593], [-5.871, 5.416, -13.588], [-5.573, 8.286, -13.581], [-3.101, 5.076, -13.553], [-0.315, 4.717, -13.411], [-7.516, 4.04, -11.899], [-3.919, 9.518, -11.817], [-4.076, 6.689, -11.646], [-0.05, 9.302, -11.326], [0.041, 6.406, -11.259], [-0.134, 2.366, -11.183], [2.188, 6.036, -10.066], [-2.118, 6.126, -10.029], [-2.098, 9.927, -10.018], [-5.959, 6.164, -9.993], [-2.121, 1.924, -9.85], [-5.952, 3.999, -8.653], [-2.086, 4.058, -8.597], [2.006, 4.114, -8.513], [2.07, 7.938, -8.485], [-2.02, 8.026, -8.455], [-0.043, 4.026, -7.154], [-7.942, 4.015, -7.137], [-4.033, 4.036, -7.114], [0.03, 7.995, -7.091], [-4.033, 8.042, -7.064], [0.004, 10.032, -5.695], [-4.024, 6.026, -5.668], [-3.999, 10.056, -5.671], [0.004, 2.014, -5.707], [-0.007, 6.001, -5.674], [2.007, 6.02, -4.257], [-2.007, 2.007, -4.257], [-2.007, 6.02, -4.257], [-2.007, 10.033, -4.257], [-6.02, 6.02, -4.257], [2.007, 8.027, -2.838], [-2.007, 4.013, -2.838], [-2.007, 8.027, -2.838], [-6.02, 4.013, -2.838], [-6.02, 8.027, -2.838], [-4.013, 8.027, -1.419], [0.0, 0.0, -1.419], [0.0, 4.013, -1.419], [0.0, 8.027, -1.419], [-4.013, 4.013, -1.419], [-4.013, 10.033, 0.0], [0.0, 2.007, 0.0], [0.0, 6.02, 0.0], [0.0, 10.033, 0.0], [-4.013, 6.02, 0.0], [-2.007, 6.02, 1.419], [-2.007, 10.033, 1.419], [-6.02, 6.02, 1.419], [2.007, 6.02, 1.419], [-2.007, 2.007, 1.419], [-2.007, 8.027, 2.838], [-6.02, 4.013, 2.838], [-6.02, 8.027, 2.838], [2.007, 8.027, 2.838], [-2.007, 4.013, 2.838], [0.0, 4.013, 4.257], [0.0, 8.027, 4.257], [-4.013, 4.013, 4.257], [-4.013, 8.027, 4.257], [0.0, 0.0, 4.257], [0.023, 6.006, 5.694], [-0.001, 10.035, 5.677], [-4.023, 6.016, 5.671], [-4.04, 10.046, 5.69], [-0.005, 2.008, 5.683], [-2.008, 5.926, 7.068], [-2.022, 10.116, 7.075], [-6.026, 6.102, 7.108], [-2.01, 1.927, 7.115], [2.008, 6.018, 7.191], [-2.032, 8.013, 8.318], [-6.03, 4.133, 8.532], [-2.006, 3.897, 8.545], [2.015, 8.012, 8.656], [1.997, 4.024, 8.66], [-0.148, 8.032, 9.853], [-3.892, 7.981, 9.907], [-4.024, 3.997, 9.981], [-7.965, 4.095, 10.088], [-0.059, 3.962, 10.098], [-3.3, 10.003, 11.202], [-0.733, 10.002, 11.242], [-0.734, 6.063, 11.233], [-3.272, 5.986, 11.32], [0.025, 2.041, 11.777], [-1.559, 0.953, 13.606], [-3.976, 4.228, 13.624], [1.642, 3.386, 13.616], [-0.285, 9.424, 13.642], [-6.717, 4.619, 13.665], [-1.185, 3.749, 13.667], [-3.65, 6.987, 13.663], [-3.216, 9.819, 13.666], [-0.676, 6.571, 13.665], [2.065, 6.183, 13.68], [-1.955, 8.197, 15.515], [-2.751, 2.595, 15.574], [3.68, 7.417, 15.581], [-5.553, 2.972, 15.661], [-2.373, 5.404, 15.665], [0.045, 2.174, 15.669], [0.442, 4.957, 15.588], [0.866, 7.795, 15.672], [-4.78, 8.609, 15.689], [-5.182, 5.791, 15.612], [2.057, 6.194, 17.724], [-0.348, 9.408, 17.7], [-6.773, 4.59, 17.721], [-1.157, 3.782, 17.713], [-3.563, 6.992, 17.706], [-1.549, 0.978, 17.718], [-3.965, 4.186, 17.721], [1.647, 3.38, 17.726], [-0.752, 6.593, 17.697], [-3.156, 9.808, 17.701], [-5.567, 2.982, 19.794], [0.052, 2.18, 19.811], [-2.356, 5.391, 19.785], [-4.764, 8.602, 19.792], [0.854, 7.798, 19.787], [3.665, 7.398, 19.805], [-2.76, 2.583, 19.795], [-5.167, 5.793, 19.806], [0.447, 4.991, 19.799], [-1.958, 8.2, 19.776], [-3.16, 9.794, 21.874], [-1.543, 0.981, 21.869], [-3.952, 4.189, 21.873], [1.654, 3.391, 21.877], [-0.769, 6.59, 21.867], [-6.763, 4.596, 21.885], [-1.148, 3.788, 21.874], [-3.559, 6.998, 21.87], [2.052, 6.191, 21.873], [-0.355, 9.392, 21.862]]}, "structure_relaxed_in_r2scan": {"lattice_angstrom": [[4.013, 8.027, 0.0], [-8.027, 4.013, 0.0], [1.929, -1.316, 39.496]], "species": ["Al", "Al", "Al", "Ti", "Al", "Al", "Ti", "Ti", "Ti", "Ti", "Al", "Al", "Al", "Al", "Al", "Al", "Al", "Al", "Al", "Al", "Ge", "Ti", "Ge", "Ge", "Ge", "Ge", "Ge", "Ge", "Ge", "Ge", "Ge", "Ge", "Ge", "Ge", "Ge", "Ge", "Ge", "Ge", "Ge", "Ge", "Ge", "Ge", "Ge", "Ge", "Ge", "Ge", "Ge", "Ge", "Ge", "Ge", "Ge", "Ge", "Ge", "Ge", "Ge", "Ge", "Ge", "Ge", "Ge", "Ge", "Ge", "Ge", "Ge", "Ge", "Ge", "Ge", "Ge", "Ge", "Ge", "Ge", "Ge", "Ge", "Ge", "Ge", "Ge", "Ge", "Ge", "Ge", "Ge", "Ge", "Ge", "Ge", "Ge", "Ge", "Ge", "Ge", "Ge", "Ge", "Ge", "Ge", "Ge", "Ge", "Ge", "Ge", "Ge", "Ge", "Ge", "Ge", "Ge", "Ge", "Ge", "Ge", "Ge", "Ge", "Ge", "Ge", "Al", "Al", "Al", "Al", "Al", "Al", "Al", "Al", "Al", "Al", "Ti", "Ti", "Ti", "Al", "Al", "Al", "Ti", "Al", "Al", "Ti", "Al", "Al", "Al", "Al", "Al", "Al", "Al", "Al", "Al", "Al", "Ti", "Ti", "Ti", "Ti", "Ti", "Al", "Al", "Al", "Al", "Al", "Al", "Al", "Al", "Al", "Al", "Al", "Al", "Al", "Al", "Al"], "cartesian_positions_angstrom": [[-1.067, 9.116, -15.669], [-7.482, 4.292, -15.651], [1.304, 5.908, -15.632], [-3.899, 9.489, -15.525], [-4.29, 6.696, -15.623], [-1.862, 3.508, -15.619], [-4.672, 3.877, -15.56], [1.74, 8.714, -15.505], [-1.508, 6.32, -15.504], [0.959, 3.145, -15.498], [-2.196, 10.738, -13.667], [-0.605, 1.918, -13.63], [2.879, 7.121, -13.667], [-2.65, 7.904, -13.604], [0.104, 7.557, -13.581], [-3.455, 2.306, -13.59], [-5.865, 5.44, -13.628], [-5.563, 8.287, -13.539], [-3.116, 5.091, -13.567], [-0.31, 4.746, -13.458], [-7.552, 4.042, -11.863], [-3.908, 9.588, -11.779], [-4.076, 6.679, -11.652], [-0.065, 9.306, -11.321], [0.029, 6.334, -11.284], [-0.133, 2.373, -11.167], [2.179, 6.018, -10.07], [-2.104, 6.096, -10.028], [-2.115, 9.892, -9.96], [-5.96, 6.144, -9.984], [-2.125, 1.911, -9.845], [-5.943, 3.988, -8.63], [-2.09, 4.042, -8.578], [2.002, 4.101, -8.498], [2.057, 7.922, -8.486], [-2.024, 7.985, -8.431], [-0.04, 4.017, -7.145], [-7.956, 4.013, -7.135], [-4.03, 4.033, -7.095], [0.028, 7.98, -7.084], [-4.034, 8.034, -7.052], [0.004, 10.026, -5.693], [-4.025, 6.023, -5.659], [-4.0, 10.053, -5.669], [0.002, 2.011, -5.702], [-0.006, 5.993, -5.668], [2.007, 6.02, -4.257], [-2.007, 2.007, -4.257], [-2.007, 6.02, -4.257], [-2.007, 10.033, -4.257], [-6.02, 6.02, -4.257], [2.007, 8.027, -2.838], [-2.007, 4.013, -2.838], [-2.007, 8.027, -2.838], [-6.02, 4.013, -2.838], [-6.02, 8.027, -2.838], [-4.013, 8.027, -1.419], [0.0, 0.0, -1.419], [0.0, 4.013, -1.419], [0.0, 8.027, -1.419], [-4.013, 4.013, -1.419], [-4.013, 10.033, 0.0], [0.0, 2.007, 0.0], [0.0, 6.02, 0.0], [0.0, 10.033, 0.0], [-4.013, 6.02, 0.0], [-2.007, 6.02, 1.419], [-2.007, 10.033, 1.419], [-6.02, 6.02, 1.419], [2.007, 6.02, 1.419], [-2.007, 2.007, 1.419], [-2.007, 8.027, 2.838], [-6.02, 4.013, 2.838], [-6.02, 8.027, 2.838], [2.007, 8.027, 2.838], [-2.007, 4.013, 2.838], [0.0, 4.013, 4.257], [0.0, 8.027, 4.257], [-4.013, 4.013, 4.257], [-4.013, 8.027, 4.257], [0.0, 0.0, 4.257], [0.019, 6.009, 5.69], [0.003, 10.038, 5.682], [-4.02, 6.016, 5.675], [-4.033, 10.043, 5.688], [-0.002, 2.008, 5.682], [-2.003, 5.936, 7.077], [-2.02, 10.118, 7.086], [-6.025, 6.098, 7.105], [-2.006, 1.944, 7.112], [2.011, 6.023, 7.167], [-2.021, 8.02, 8.333], [-6.025, 4.137, 8.54], [-2.001, 3.911, 8.55], [2.021, 8.014, 8.626], [1.999, 4.035, 8.634], [-0.117, 8.031, 9.844], [-3.905, 8.022, 9.886], [-4.016, 4.011, 9.975], [-7.974, 4.075, 10.078], [-0.045, 3.994, 10.087], [-3.259, 10.01, 11.19], [-0.717, 10.001, 11.203], [-0.754, 6.08, 11.218], [-3.283, 6.026, 11.278], [0.042, 2.048, 11.759], [-1.582, 0.957, 13.596], [-3.976, 4.223, 13.648], [1.673, 3.383, 13.62], [-0.299, 9.421, 13.612], [-6.737, 4.636, 13.668], [-1.163, 3.723, 13.672], [-3.642, 6.986, 13.632], [-3.239, 9.817, 13.643], [-0.659, 6.579, 13.639], [2.06, 6.186, 13.688], [-1.959, 8.196, 15.508], [-2.758, 2.598, 15.576], [3.675, 7.423, 15.582], [-5.568, 2.97, 15.646], [-2.367, 5.407, 15.645], [0.047, 2.171, 15.682], [0.439, 4.957, 15.586], [0.862, 7.797, 15.666], [-4.777, 8.606, 15.679], [-5.182, 5.787, 15.615], [2.059, 6.196, 17.7], [-0.357, 9.409, 17.676], [-6.77, 4.597, 17.709], [-1.162, 3.781, 17.704], [-3.558, 6.992, 17.678], [-1.54, 0.982, 17.703], [-3.965, 4.188, 17.701], [1.636, 3.383, 17.711], [-0.757, 6.596, 17.671], [-3.157, 9.808, 17.676], [-5.572, 2.986, 19.769], [0.05, 2.182, 19.802], [-2.355, 5.398, 19.759], [-4.767, 8.608, 19.764], [0.849, 7.799, 19.76], [3.663, 7.4, 19.781], [-2.761, 2.584, 19.77], [-5.165, 5.799, 19.775], [0.449, 4.994, 19.775], [-1.96, 8.203, 19.757], [-3.164, 9.797, 21.849], [-1.555, 0.978, 21.851], [-3.953, 4.2, 21.847], [1.661, 3.399, 21.857], [-0.77, 6.592, 21.843], [-6.756, 4.591, 21.864], [-1.16, 3.802, 21.852], [-3.56, 7.0, 21.846], [2.048, 6.191, 21.849], [-0.353, 9.397, 21.832]]}}], "notes_on_the_results": {"notes": ["at electron barriers under 0.28 eV the Fermi level is inside r²SCAN's own conduction band, whose electrons may hold the barrier up", "at hole barriers under 0.02 eV the Fermi level is inside r²SCAN's own valence band, whose holes may hold the barrier up", "in 1 of its 4 cells the two crystals have mixed, so the interface isn't abrupt: the barrier there is that of the mixed layer found, and not of the contact's own crystal and face, and the interface energy includes the heat of that reaction, as far as this thin cell and short search let it go", "the search could add or remove atoms at the chemical potentials given, as if from a reservoir, and the interface energy includes what that gained; had the two crystals been their only source, with pure elements left over, the same cells would give 1.19 J/m², or less if those elements reacted in turn"]}, "run_times": ["structure search with the learned potential PET-MAD, 6 runs (118 to 182 atoms): 346 to 895 s each on 16 vCPUs (AMD EPYC, Intel Xeon).", "r²SCAN relaxation in our DFT code, 4 runs (118 to 182 atoms): 69 to 283 s each on 16 vCPUs (AMD EPYC, Intel Xeon).", "r²SCAN single point in our DFT code (118 atoms): 409 s on 16 vCPUs (AMD EPYC).", "r²SCAN single point in our DFT code (124 atoms): 153 s on 16 vCPUs (AMD EPYC).", "r²SCAN single point in our DFT code, 2 runs (156 to 182 atoms): 159 to 177 s each on 60 vCPUs (AMD EPYC)."]}